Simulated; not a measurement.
{"formula": "Ba3InN", "space_group": "P-1", "property": "relaxed structure and formation energy", "method": {"name": "r²SCAN+rVV10", "program": "dft", "known_error": "On layered crystals in our tests, it missed measured formation enthalpies by 0.08 eV per atom and volumes by 1.9% on average. Its competing phases and elements may have used any of our builds. Put on one zero, their energies agreed within 0.13 meV per atom in nine of ten, but about one magnetic run in fifty ended in another state."}, "notes": ["A learned potential took the relaxation's first steps, and DFT finished it. No distortion of lower symmetry was looked for, except any that an order of spins or orbitals brings, so the crystal may be unstable against one.", "The states at the Fermi level are averaged over about 0.1 eV.", "A label such as Ba1 counts that element's sites, in the structure's order.", "The formation energy is relative to bcc Ba, fcc In and N₂ molecules."], "values": {"formation_energy_eV_per_atom": -0.568, "energy_above_hull_meV_per_atom": 64, "cohesive_energy_eV_per_atom": 3.39, "band_gap_eV": 0.0, "states_at_fermi_level_per_eV_per_atom": 0.33, "unenhanced_sommerfeld_coefficient_mJ_per_K2_per_mol_of_atoms": 0.77, "density_g_per_cm3": 4.75, "volume_Å3_per_atom": 37.84, "magnetic_order": "antiferromagnetic", "kind_of_order_is_decided_in_this_method": true, "net_moment_μB_per_formula_unit": 0.0, "dimensions_of_bonding": 2, "is_polar": false, "nearest_neighbours_Å": {"Ba–N": 2.49, "In–In": 2.92}, "neighbours": {"Ba1": "2 N at 2.57 and 2.67 Å (94° apart), 4 Ba (1 at 3.56, 1 at 3.66 and 2 at 3.78 Å) and 1 In at 3.76 Å", "Ba2": "1 N at 2.49 Å and 1 In at 3.74 Å (N–Ba–In 103°)", "Ba3": "2 N at 2.53 and 2.72 Å (94° apart), 2 Ba at 3.56 and 3.66 Å and 1 In at 3.66 Å", "In": "1 In at 2.92 Å and 3 Ba (1 at 3.66, 1 at 3.74 and 1 at 3.76 Å)", "N": "5 Ba at 2.49 to 2.72 Å [NBa₅ trigonal bipyramid]"}, "lowest_mixture_of_other_formulas": [{"formula": "Ba2N", "space_group": "R-3m", "share_of_atoms": 0.45, "formation_energy_eV_per_atom": -0.637, "structure_is_from": "the Materials Project"}, {"formula": "Ba6In5N", "space_group": "R-3c", "share_of_atoms": 0.4, "formation_energy_eV_per_atom": -0.642, "structure_is_from": "the Materials Project"}, {"formula": "Ba6In2N", "space_group": "Fm-3m", "share_of_atoms": 0.15, "formation_energy_eV_per_atom": -0.517, "structure_is_from": "Alexandria"}], "energy_above_that_mixture_meV_per_atom": 54}, "structure": {"cell": {"a": 7.156, "b": 7.602, "c": 7.968, "alpha": 114.41, "beta": 94.86, "gamma": 102.27}, "sites": [["Ba", "2i", 0.0843, 0.2167, 0.4637], ["Ba", "2i", 0.3159, 0.1602, 0.9456], ["Ba", "2i", 0.3837, 0.7373, 0.3946], ["In", "2i", 0.114, 0.6376, 0.9387], ["N", "2i", 0.2663, 0.0316, 0.5983]], "relaxed_in": "r²SCAN+rVV10", "before_relaxation": {"source": "a calculated one from the Alexandria database", "space_group": "P-1", "cell": {"a": 7.285, "b": 7.774, "c": 8.035, "alpha": 112.88, "beta": 96.84, "gamma": 101.48}, "sites": [["Ba", "2i", 0.0761, 0.2133, 0.4558], ["Ba", "2i", 0.3191, 0.1702, 0.9498], ["Ba", "2i", 0.384, 0.7446, 0.3972], ["In", "2i", 0.1111, 0.6316, 0.9291], ["N", "2i", 0.2696, 0.0357, 0.5999]]}}, "notes_on_the_results": {"notes": ["The hull is built from a list of measured and predicted phases of these elements, in the same method. Most of those were relaxed by a learned potential and then loosely by DFT, which in a few left the potential's cell as it was. Unlike the crystal, the competing phases and elements weren't searched for opposed orders of spins that no one atom holds, which could lower some of them.", "The strongest bonds, judged by their lengths, form layers, and the shortest contact between those is Ba–In at 3.90 Å.", "The crystal lies 64 meV per atom above another structure of this formula, one from our own calculations in space group C2/m. That structure has a formation energy of −0.632 eV per atom and 35.2 Å³ per atom, and is listed with 10 atoms in its primitive cell. On its own mesh of k-points, that structure's gap is zero in r²SCAN+rVV10 (a full calculation may find another magnetic order, and a gap that differs by about 1 eV).", "Each spin is spread over several atoms or lies between them. The spin density's absolute value adds up to 0.91 μB per formula unit, and the moments within atomic spheres, without their signs, to 0.12. The state that counts as parallel spins has a net moment of 0.85 μB per formula unit. DFT often gives a metal weak moments that the real one lacks, so this one's may not be real."]}, "run_times": {"relaxation_and_ground_state": ["The learned potential PET-MAD, first guess at the structure, which DFT may not use (10 atoms): 9 s on 4 vCPUs (Intel Xeon).", "r²SCAN+rVV10 single point, 11 runs: from 8 s (10 atoms, 36 k-points, spin-polarised) to 68 s (10 atoms, 96 k-points, spin-polarised, light settings) on 16 vCPUs, summing to 4.9 min.", "r²SCAN+rVV10 relaxation, 4 runs (10 atoms): from 17 s (294 k-points, 2 steps) to 76 s (100 k-points, spin-polarised, 8 steps) on 16 vCPUs (AMD EPYC), summing to 2.5 min.", "r²SCAN+rVV10 single point, 23 runs (spin-polarised, light settings): from 33 s (10 atoms, 48 k-points) to 3.1 min (20 atoms, 24 k-points) on 4 vCPUs (Intel Xeon), summing to 36 min.", "r²SCAN+rVV10 single point, 6 runs (20 atoms, spin-polarised): from 2.5 min to 3.8 min (both of those: 144 k-points) on 16 vCPUs (Intel Xeon), summing to 18 min.", "r²SCAN+rVV10 relaxation (20 atoms, 147 k-points, spin-polarised, 6 steps): 6.0 min on 16 vCPUs (Intel Xeon).", "r²SCAN+rVV10 single point with band energies (20 atoms, 147 k-points, bands at 197 k-points, spin-polarised): 4.2 min on 16 vCPUs (Intel Xeon).", "Together these used 12 vCPU-hours."]}}